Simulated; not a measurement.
{"series": "Ions by the loss of NMe2 from Ge(NMe2)X, in the gas", "what_changes": "the ligand X", "about": "These values are gathered from the members' own records, and the series may have further members that aren't given here. A pair of members is compared in the methods that have both. The methods disagree on it if two put it in opposite orders, each by more than any stated margin, and it's otherwise too close to tell if one is within that margin. Signs are counted likewise. A percentage is null where the mean size is within the margin. Agreement between methods doesn't show that they're right.", "quantities": [{"quantity": "the threshold at 0 K of dissociative attachment, with the electron on what is lost, in eV", "methods_and_checks": ["A threshold is the least energy that an electron has to bring for the parts at rest, with no barrier or resonance calculated, and a negative one means that the step gives out energy. Single points in PySCF, in a triple-zeta basis with diffuse functions (quadruple zeta for CCSD(T)), on ωB97X-D3(BJ) structures, with a shared spin–orbit shift and, unless the value is vertical, zero-point energy. A member may never have been made. Each ion has the lowest form that any start reached. Other isomers weren't searched for, and may lie lower. Thresholds of attachment aren't checked against measurements."], "members": [{"member": "e⁻ + GeH(NMe2) → GeH + NMe2⁻ (X = H)", "ωB97M-V": 2.8, "PBE0-D3(BJ)": 2.83, "r²SCAN-D4": 2.79, "B2GP-PLYP-D3(BJ)": 2.94, "CCSD(T)": 2.9}, {"member": "e⁻ + GeMe(NMe2) → GeMe + NMe2⁻ (X = Me)", "ωB97M-V": 2.77, "PBE0-D3(BJ)": 2.78, "r²SCAN-D4": 2.73, "B2GP-PLYP-D3(BJ)": 2.89, "CCSD(T)": 2.88}, {"member": "e⁻ + GeCl(NMe2) → GeCl + NMe2⁻ (X = Cl)", "ωB97M-V": 2.81, "PBE0-D3(BJ)": 2.82, "r²SCAN-D4": 2.77, "B2GP-PLYP-D3(BJ)": 2.95, "CCSD(T)": 2.91}, {"member": "e⁻ + Ge(NMe2)2 → Ge(NMe2) + NMe2⁻ (X = NMe2, dimethylamido)", "ωB97M-V": 2.41, "PBE0-D3(BJ)": 2.37, "r²SCAN-D4": 2.28, "B2GP-PLYP-D3(BJ)": 2.47, "CCSD(T)": 2.46}], "agreement": {"margin": 0.05, "all methods": {"on_each_member's_sign": {"agree": 4, "disagree": 0}, "on_each_pair's_order": {"agree": 3, "disagree": 0, "too_close_to_tell": 3}}, "PBE0-D3(BJ) against ωB97M-V": {"on_each_member's_sign": {"agree": 4, "disagree": 0}, "on_each_pair's_order": {"agree": 3, "disagree": 0, "too_close_to_tell": 3}, "mean_difference": 0.0025, "mean_absolute_difference_as_percent_of_the_mean_size": 0.8, "mean_absolute_difference_in_changes_between_members_as_percent_of_their_mean_size": 17.1}, "r²SCAN-D4 against ωB97M-V": {"on_each_member's_sign": {"agree": 4, "disagree": 0}, "on_each_pair's_order": {"agree": 3, "disagree": 0, "too_close_to_tell": 3}, "mean_difference": -0.055, "mean_absolute_difference_as_percent_of_the_mean_size": 2.0, "mean_absolute_difference_in_changes_between_members_as_percent_of_their_mean_size": 29.3}, "B2GP-PLYP-D3(BJ) against ωB97M-V": {"on_each_member's_sign": {"agree": 4, "disagree": 0}, "on_each_pair's_order": {"agree": 3, "disagree": 0, "too_close_to_tell": 3}, "mean_difference": 0.115, "mean_absolute_difference_as_percent_of_the_mean_size": 4.3, "mean_absolute_difference_in_changes_between_members_as_percent_of_their_mean_size": 21.1}, "CCSD(T) against ωB97M-V": {"on_each_member's_sign": {"agree": 4, "disagree": 0}, "on_each_pair's_order": {"agree": 3, "disagree": 0, "too_close_to_tell": 3}, "mean_difference": 0.09, "mean_absolute_difference_as_percent_of_the_mean_size": 3.3, "mean_absolute_difference_in_changes_between_members_as_percent_of_their_mean_size": 14.6}}}, {"quantity": "the threshold at 0 K of dissociative ionisation, in eV", "methods_and_checks": ["A threshold is the least energy that an electron has to bring for the parts at rest, with no barrier or resonance calculated, and a negative one means that the step gives out energy. Single points in PySCF, in a triple-zeta basis with diffuse functions (quadruple zeta for CCSD(T)), on ωB97X-D3(BJ) structures, with a shared spin–orbit shift and, unless the value is vertical, zero-point energy. A member may never have been made. Each ion has the lowest form that any start reached. Other isomers weren't searched for, and may lie lower. The check that follows covers only the members that are marked as within it. On 16 measured thresholds of dissociative ionisation (of halomethanes, three hydrides and three carbonyls), ωB97M-V is off by a mean of 0.25 eV (2.1%), which passes the limit of 3% that was set beforehand, as do its trends."], "members": [{"member": "e⁻ + GeH(NMe2) → GeH⁺ + NMe2 + 2 e⁻ (X = H)", "ωB97M-V": 10.95, "PBE0-D3(BJ)": 11.07, "r²SCAN-D4": 11.18, "B2GP-PLYP-D3(BJ)": 11.13, "CCSD(T)": 11.18}, {"member": "e⁻ + GeMe(NMe2) → GeMe⁺ + NMe2 + 2 e⁻ (X = Me)", "ωB97M-V": 10.14, "PBE0-D3(BJ)": 10.19, "r²SCAN-D4": 10.25, "B2GP-PLYP-D3(BJ)": 10.31, "CCSD(T)": 10.4}, {"member": "e⁻ + GeCl(NMe2) → GeCl⁺ + NMe2 + 2 e⁻ (X = Cl)", "ωB97M-V": 10.59, "PBE0-D3(BJ)": 10.64, "r²SCAN-D4": 10.65, "B2GP-PLYP-D3(BJ)": 10.75, "CCSD(T)": 10.8}, {"member": "e⁻ + Ge(NMe2)2 → Ge(NMe2)⁺ + NMe2 + 2 e⁻ (X = NMe2, dimethylamido)", "ωB97M-V": 9.27, "PBE0-D3(BJ)": 9.27, "r²SCAN-D4": 9.26, "B2GP-PLYP-D3(BJ)": 9.32, "CCSD(T)": 9.41}], "agreement": {"margin": 0.05, "all methods": {"on_each_member's_sign": {"agree": 4, "disagree": 0}, "on_each_pair's_order": {"agree": 6, "disagree": 0}}, "PBE0-D3(BJ) against ωB97M-V": {"on_each_member's_sign": {"agree": 4, "disagree": 0}, "on_each_pair's_order": {"agree": 6, "disagree": 0}, "mean_difference": 0.055, "mean_absolute_difference_as_percent_of_the_mean_size": 0.5, "mean_absolute_difference_in_changes_between_members_as_percent_of_their_mean_size": 6.6}, "r²SCAN-D4 against ωB97M-V": {"on_each_member's_sign": {"agree": 4, "disagree": 0}, "on_each_pair's_order": {"agree": 6, "disagree": 0}, "mean_difference": 0.0975, "mean_absolute_difference_as_percent_of_the_mean_size": 1.0, "mean_absolute_difference_in_changes_between_members_as_percent_of_their_mean_size": 14.0}, "B2GP-PLYP-D3(BJ) against ωB97M-V": {"on_each_member's_sign": {"agree": 4, "disagree": 0}, "on_each_pair's_order": {"agree": 6, "disagree": 0}, "mean_difference": 0.14, "mean_absolute_difference_as_percent_of_the_mean_size": 1.4, "mean_absolute_difference_in_changes_between_members_as_percent_of_their_mean_size": 7.3}, "CCSD(T) against ωB97M-V": {"on_each_member's_sign": {"agree": 4, "disagree": 0}, "on_each_pair's_order": {"agree": 6, "disagree": 0}, "mean_difference": 0.21, "mean_absolute_difference_as_percent_of_the_mean_size": 2.1, "mean_absolute_difference_in_changes_between_members_as_percent_of_their_mean_size": 6.9}}}, {"quantity": "the threshold at 0 K of dissociative attachment, with the electron on what remains, in eV", "methods_and_checks": ["A threshold is the least energy that an electron has to bring for the parts at rest, with no barrier or resonance calculated, and a negative one means that the step gives out energy. Single points in PySCF, in a triple-zeta basis with diffuse functions (quadruple zeta for CCSD(T)), on ωB97X-D3(BJ) structures, with a shared spin–orbit shift and, unless the value is vertical, zero-point energy. A member may never have been made. Each ion has the lowest form that any start reached. Other isomers weren't searched for, and may lie lower. Thresholds of attachment aren't checked against measurements."], "members": [{"member": "e⁻ + GeH(NMe2) → GeH⁻ + NMe2 (X = H)", "ωB97M-V": 2.21, "PBE0-D3(BJ)": 2.01, "r²SCAN-D4": 1.84, "B2GP-PLYP-D3(BJ)": 2.32, "CCSD(T)": 2.25}, {"member": "e⁻ + GeMe(NMe2) → GeMe⁻ + NMe2 (X = Me)", "ωB97M-V": 2.53, "PBE0-D3(BJ)": 2.33, "r²SCAN-D4": 2.17, "B2GP-PLYP-D3(BJ)": 2.61, "CCSD(T)": 2.57}, {"member": "e⁻ + GeCl(NMe2) → GeCl⁻ + NMe2 (X = Cl)", "ωB97M-V": 2.05, "PBE0-D3(BJ)": 1.89, "r²SCAN-D4": 1.78, "B2GP-PLYP-D3(BJ)": 2.17, "CCSD(T)": 2.13}, {"member": "e⁻ + Ge(NMe2)2 → Ge(NMe2)⁻ + NMe2 (X = NMe2, dimethylamido)", "note": "The singlet of Ge(NMe2)⁻ lies too close to its triplet to be sure of its spin.", "ωB97M-V": 2.61, "PBE0-D3(BJ)": 2.38, "r²SCAN-D4": 2.24, "B2GP-PLYP-D3(BJ)": 2.68, "CCSD(T)": 2.65}], "agreement": {"margin": 0.05, "all methods": {"on_each_member's_sign": {"agree": 4, "disagree": 0}, "on_each_pair's_order": {"agree": 5, "disagree": 0, "too_close_to_tell": 1}}, "PBE0-D3(BJ) against ωB97M-V": {"on_each_member's_sign": {"agree": 4, "disagree": 0}, "on_each_pair's_order": {"agree": 5, "disagree": 0, "too_close_to_tell": 1}, "mean_difference": -0.197, "mean_absolute_difference_as_percent_of_the_mean_size": 8.4, "mean_absolute_difference_in_changes_between_members_as_percent_of_their_mean_size": 10.5}, "r²SCAN-D4 against ωB97M-V": {"on_each_member's_sign": {"agree": 4, "disagree": 0}, "on_each_pair's_order": {"agree": 6, "disagree": 0}, "mean_difference": -0.342, "mean_absolute_difference_as_percent_of_the_mean_size": 14.6, "mean_absolute_difference_in_changes_between_members_as_percent_of_their_mean_size": 15.5}, "B2GP-PLYP-D3(BJ) against ωB97M-V": {"on_each_member's_sign": {"agree": 4, "disagree": 0}, "on_each_pair's_order": {"agree": 6, "disagree": 0}, "mean_difference": 0.095, "mean_absolute_difference_as_percent_of_the_mean_size": 4.0, "mean_absolute_difference_in_changes_between_members_as_percent_of_their_mean_size": 9.0}, "CCSD(T) against ωB97M-V": {"on_each_member's_sign": {"agree": 4, "disagree": 0}, "on_each_pair's_order": {"agree": 6, "disagree": 0}, "mean_difference": 0.05, "mean_absolute_difference_as_percent_of_the_mean_size": 2.1, "mean_absolute_difference_in_changes_between_members_as_percent_of_their_mean_size": 6.0}}}]}